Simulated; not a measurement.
{"formula": "TlCo3O6", "space_group": "C2/m", "property": "refractive index and optical absorption", "method": {"name": "r²SCAN+U by independent particles, moved to HSE06's gap, without excitons, local fields, phonons or spin–orbit coupling", "program": "dft"}, "notes": ["If p, d or f levels of Tl form a band edge, spin–orbit coupling mixes them, which can brighten a weak or forbidden transition, though not one that parity forbids, and can shrink the spread between polarisations.", "The onsets share the error of HSE06's gap. In our tests on eight compounds of Cr, Fe, Co or Ni without moments, HSE06's gap was always wider than the measured one, by 0.5 to 2.3 eV, about as much as it lay above plain r²SCAN's.", "Coordinates of k are in the reciprocal axes of the conventional cell.", "The remaining notes are on the crystal's structure and ground state.", "In a compound of low-spin Fe, Co or Ni without moments, the gap in r²SCAN+U can be too wide as well as too narrow."], "caution": "Some of these results are doubtful; see the notes after them.", "structure": {"cell": {"a": 4.865, "b": 8.405, "c": 5.675, "beta": 107.53}, "sites": [["Tl", "2a", 0, 0, 0], ["Co", "2d", 0, 0.5, 0.5], ["Co", "4h", 0, 0.1662, 0.5], ["O", "4i", 0.2221, 0, 0.6849], ["O", "8j", 0.2369, 0.3384, 0.6851]], "relaxed_in": "r²SCAN+U (U = 2.3 eV on Co)", "starting_structure": "a calculated one, made by putting other elements into a structure from the Materials Project or the Crystallography Open Database and relaxing it with the learned potential PET-OMat"}, "values": {"refractive_index_at_long_wavelengths": 2.56, "electronic_permittivity": 6.56, "refractive_index_at_589_nm": 2.83, "refractive_index_at_589_nm_by_polarisation": {"at 6° from a": 2.73, "along b": 2.75, "nearly perpendicular to the ab plane": 2.99}, "birefringence_at_long_wavelengths": 0.123, "birefringence_at_589_nm": 0.26, "abbe_number": null, "onset_of_direct_absorption_at_1_per_μm_eV": 2.62, "onset_above_band_gap_eV": 0.15, "onset_of_direct_absorption_at_10_per_μm_eV": 2.89, "direct_absorption_at_589_nm_per_μm": 0, "efficiency_of_an_ideal_solar_cell_0.5_μm_thick_by_direct_absorption_percent": 9.3}, "ground_state": {"method": "r²SCAN+U", "program": "dft", "energy_above_hull_meV_per_atom": 44, "magnetic_order": "none"}, "notes_on_the_results": {"notes": ["The shift to HSE06's gap, of 1.05 eV, is probably set by d or f levels. It would then be false for the other transitions, and this spectrum far from the real one.", "Every transition is moved up by 1.05 eV, which makes the least direct gap 2.62 eV, as in HSE06. The band gap in HSE06 is 2.47 eV, and without phonons nothing is absorbed between the two.", "The transition across r²SCAN+U's least direct gap, at a point near k = (0.25, 0.83, 0.25), is weak: its Kane energy 2|p|²/m is 0.22 eV, as a mean over polarisations. No transition at that point up to 3.0 eV higher has a mean Kane energy of 1 eV.", "Some polarisation reaches 1 per μm at 2.62 eV, and at 2.83 eV all of them do, a spread of 0.21 eV. The first polarisation lies at 38° from c and the last at 10° from a, 80° apart.", "Up to 10 eV, the mean ε₂, smoothed by 0.1 eV, has peaks of 8.3 at 3.4 eV, 8.8 at 5.4 eV and 6.3 at 7.3 eV.", "The mean index rises by 0.3493 from 656 to 486 nm, for an Abbe number of 5.2, which doesn't count, since the crystal absorbs at or near those wavelengths.", "Sunlight (AM1.5G) offers 6.5 mA/cm² above the band gap of 2.47 eV, of which a film 500 nm thick on a mirror, with no reflection at its front, absorbs 4.7 by direct transitions. With only the radiative loss of a perfect absorber with that gap, a film's efficiency would be 9.3%.", "If this gap lies between the filled and the empty d levels of Co, HSE06 may overstate it, since in pyrite it sets such levels over 1 eV farther apart than GW does (Zhang and Jiang, 2021, Front. Chem. 9, 747972). The onsets would then be too high, and the index too low."], "on_the_method": {"known_error": "In our test on pyrite, in which so large a shift was set by d levels, this method put the edge of absorption over 1 eV too high."}}, "run_times": {"this_property": ["HSE06 single point with band energies (10 atoms, 180 k-points, bands at 7 k-points): 30 s on 16 vCPUs (AMD EPYC).", "r²SCAN+U single point with independent-particle optics (10 atoms, 360 k-points, 180-point k-mesh for the optics, 92 bands, k·p interpolation between the k-points): 2.1 min on 4 vCPUs (Intel Xeon).", "r²SCAN+U single point with independent-particle optics (10 atoms, 360 k-points, 1 k-point for the optics, 30 empty bands): 58 s on 4 vCPUs (Intel Xeon).", "Together these used 20 vCPU-minutes."]}}